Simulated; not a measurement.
{"formula": "SrSn(AsO4)2", "space_group": "C2/m", "property": "infrared spectrum", "method": {"name": "r²SCAN, from the harmonic vibrations at Γ and the Born charges", "program": "dft", "known_error": "In our tests of r²SCAN on 200 measured infrared and Raman lines of 41 crystals, half of the frequencies were within 1.6% and nine in ten within 7%, soft ones worst, but no intensity was compared with a measurement."}, "notes": ["By symmetry, the optical modes are 9Ag + 6Bg, seen in Raman spectra alone; and 7Au + 11Bu, seen in infrared spectra alone.", "Only a few kinds of bond are examined in naming a mode's motion, so it may also stretch others.", "The lines are at their harmonic, transverse frequencies, and a negative one is imaginary. Stability away from Γ wasn't calculated. Intensities are areas, averaged over directions and for a mole of the formula as it's written. A relative one has the largest as 100, and is null where symmetry forbids the line. Brackets give the direction of the field that is absorbed. Only the main shares of the kinetic energy are given.", "The values leave out spin–orbit coupling.", "The remaining notes are on the crystal's structure and ground state.", "The gap in r²SCAN is typically 20 to 30% too narrow, by our tests."], "caution": "Some of these results are doubtful; see the notes after them.", "values": {"infrared_active_lines": 18, "strongest_line_cm-1": null, "as_calculated_for_the_unstable_structure": {"strongest_line_cm-1": 766, "its_intensity_km_per_mol": 1729, "total_intensity_km_per_mol": 6850, "highest_polar_longitudinal_frequency_cm-1": 949, "lines": [{"frequency_cm-1": -33, "symmetry": "Au (∥ b)", "relative_intensity": 6, "raman_active": false, "kinetic_energy": "Sr 56%, O 38%"}, {"frequency_cm-1": 96, "symmetry": "Bu (⊥ b)", "relative_intensity": 2, "raman_active": false, "kinetic_energy": "Sr 77%"}, {"frequency_cm-1": 120, "symmetry": "Au (∥ b)", "relative_intensity": 2, "raman_active": false, "kinetic_energy": "O 58%, Sn 26%, Sr 16%"}, {"frequency_cm-1": 127, "symmetry": "Bg", "relative_intensity": null, "raman_active": true, "kinetic_energy": "O 95%", "motion": "turns AsO₄ groups"}, {"frequency_cm-1": 129, "symmetry": "Ag", "relative_intensity": null, "raman_active": true, "kinetic_energy": "As 54%, O 46%", "motion": "shifts AsO₄ groups"}, {"frequency_cm-1": 154, "symmetry": "Bu (⊥ b)", "relative_intensity": 9, "raman_active": false, "kinetic_energy": "Sr 46%, O 32%, As 15%"}, {"frequency_cm-1": 172, "symmetry": "Bg", "relative_intensity": null, "raman_active": true, "kinetic_energy": "O 52%, As 48%", "motion": "shifts AsO₄ groups"}, {"frequency_cm-1": 172, "symmetry": "Ag", "relative_intensity": null, "raman_active": true, "kinetic_energy": "As 56%, O 44%", "motion": "shifts AsO₄ groups"}, {"frequency_cm-1": 180, "symmetry": "Au (∥ b)", "relative_intensity": 7, "raman_active": false, "kinetic_energy": "O 91%", "motion": "turns AsO₄ groups"}, {"frequency_cm-1": 199, "symmetry": "Bu (⊥ b)", "relative_intensity": 5, "raman_active": false, "kinetic_energy": "Sr 38%, O 35%, Sn 23%"}, {"frequency_cm-1": 227, "symmetry": "Bu (⊥ b)", "relative_intensity": 14, "raman_active": false, "kinetic_energy": "Sn 57%, O 23%, As 17%"}, {"frequency_cm-1": 242, "symmetry": "Au (∥ b)", "relative_intensity": 25, "raman_active": false, "kinetic_energy": "O 62%, Sn 35%"}, {"frequency_cm-1": 265, "symmetry": "Bg", "relative_intensity": null, "raman_active": true, "kinetic_energy": "O 96%", "motion": "turns AsO₄ groups"}, {"frequency_cm-1": 309, "symmetry": "Ag", "relative_intensity": null, "raman_active": true, "kinetic_energy": "O 80%, As 20%"}, {"frequency_cm-1": 311, "symmetry": "Bu (⊥ b)", "relative_intensity": 6, "raman_active": false, "kinetic_energy": "O 56%, As 22%, Sn 22%", "motion": "bends AsO₄ groups"}, {"frequency_cm-1": 337, "symmetry": "Bu (⊥ b)", "relative_intensity": 12, "raman_active": false, "kinetic_energy": "O 77%, As 21%", "motion": "bends AsO₄ groups"}, {"frequency_cm-1": 344, "symmetry": "Au (∥ b)", "relative_intensity": 12, "raman_active": false, "kinetic_energy": "O 55%, As 39%", "motion": "bends AsO₄ groups"}, {"frequency_cm-1": 353, "symmetry": "Ag", "relative_intensity": null, "raman_active": true, "kinetic_energy": "O 86%", "motion": "bends AsO₄ groups"}, {"frequency_cm-1": 382, "symmetry": "Bg", "relative_intensity": null, "raman_active": true, "kinetic_energy": "O 78%, As 22%", "motion": "bends AsO₄ groups"}, {"frequency_cm-1": 407, "symmetry": "Ag", "relative_intensity": null, "raman_active": true, "kinetic_energy": "O 90%", "motion": "bends AsO₄ groups"}, {"frequency_cm-1": 426, "symmetry": "Bu (⊥ b)", "relative_intensity": 28, "raman_active": false, "kinetic_energy": "O 80%, Sn 16%"}, {"frequency_cm-1": 434, "symmetry": "Bg", "relative_intensity": null, "raman_active": true, "kinetic_energy": "O 95%", "motion": "bends AsO₄ groups"}, {"frequency_cm-1": 459, "symmetry": "Au (∥ b)", "relative_intensity": 0, "raman_active": false, "kinetic_energy": "O 85%", "motion": "bends AsO₄ groups"}, {"frequency_cm-1": 521, "symmetry": "Bu (⊥ b)", "relative_intensity": 33, "raman_active": false, "kinetic_energy": "O 72%, As 18%", "motion": "bends AsO₄ groups"}, {"frequency_cm-1": 545, "symmetry": "Ag", "relative_intensity": null, "raman_active": true, "kinetic_energy": "O 90%", "motion": "bends AsO₄ groups"}, {"frequency_cm-1": 751, "symmetry": "Bg", "relative_intensity": null, "raman_active": true, "kinetic_energy": "O 85%, As 15%", "motion": "stretches As–O antisymmetrically"}, {"frequency_cm-1": 766, "symmetry": "Au (∥ b)", "relative_intensity": 100, "raman_active": false, "kinetic_energy": "O 84%, As 16%", "motion": "stretches As–O antisymmetrically"}, {"frequency_cm-1": 786, "symmetry": "Ag", "relative_intensity": null, "raman_active": true, "kinetic_energy": "O 86%", "motion": "stretches As–O antisymmetrically"}, {"frequency_cm-1": 813, "symmetry": "Bu (⊥ b)", "relative_intensity": 63, "raman_active": false, "kinetic_energy": "O 88%", "motion": "stretches As–O antisymmetrically"}, {"frequency_cm-1": 885, "symmetry": "Ag", "relative_intensity": null, "raman_active": true, "kinetic_energy": "O 99%", "motion": "stretches As–O symmetrically"}, {"frequency_cm-1": 887, "symmetry": "Bu (⊥ b)", "relative_intensity": 41, "raman_active": false, "kinetic_energy": "O 93%", "motion": "stretches As–O"}, {"frequency_cm-1": 890, "symmetry": "Bu (⊥ b)", "relative_intensity": 32, "raman_active": false, "kinetic_energy": "O 85%, As 15%", "motion": "stretches As–O"}, {"frequency_cm-1": 933, "symmetry": "Ag", "relative_intensity": null, "raman_active": true, "kinetic_energy": "O 79%, As 21%", "motion": "stretches As–O antisymmetrically"}]}}, "structure": {"cell": {"a": 8.182, "b": 5.52, "c": 7.607, "beta": 93.35}, "sites": [["Sr", "2a", 0, 0, 0], ["Sn", "2c", 0, 0, 0.5], ["As", "4i", 0.3707, 0, 0.7181], ["O", "4i", 0.2455, 0, 0.5344], ["O", "4i", 0.2979, 0, 0.916], ["O", "8j", 0.0098, 0.2471, 0.296]], "relaxed_in": "r²SCAN", "starting_structure": "a calculated one, made by putting other elements into a structure from the Materials Project or the Crystallography Open Database and relaxing it with the learned potential PET-OMat"}, "ground_state": {"method": "r²SCAN", "program": "dft", "energy_above_hull_meV_per_atom": 15, "magnetic_order": "none"}, "notes_on_the_results": {"notes": ["No line or strength counts as a value, since the structure is unstable.", "The Born charges, as means over directions and each element's atoms, are 2.62 for Sr, 4.27 for Sn, 3.51 for As and −1.74 for O. A line's dipole needn't follow from the mean Born charges, since their principal values run from −2.95 to −1.08 for O.", "An imaginary frequency means that in r²SCAN the crystal would distort along that vibration. Moving the atoms along the vibration at 33i cm⁻¹ would lower the space group to C2."]}, "run_times": {"this_property": ["r²SCAN DFPT Γ-point phonons, permittivity and Born charges with their ground state (12 atoms, 63 k-points, further k-points of its own for the field's response): 24 s on 16 vCPUs (AMD EPYC)."]}}